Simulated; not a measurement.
{"formula": "RuIrGa2", "space_group": "Fm-3m", "property": "relaxed structure and formation energy", "method": {"name": "r²SCAN", "program": "our DFT code", "known_error": "On alloys and other crystals with few anions or none in our tests, it missed measured formation enthalpies by 0.05 eV per atom and volumes by 1.5% on average. Its competing phases and elements may have used one too. Put on one zero, their energies agreed within 0.13 meV per atom in nine of ten, but about one magnetic run in fifty ended in another state."}, "notes": ["A learned potential took the relaxation's first steps, and DFT finished it. No distortion of lower symmetry was looked for, except any that an order of spins or orbitals brings, so the crystal may be unstable against one.", "The values with spin–orbit coupling rest on a further run, with no atom moved. All the others leave it out. In our tests on six compounds, our DFT code and VASP differed by 0.01 eV per atom on average in the coupling's effect on the formation energy.", "The hull is built from a list of measured and predicted phases of these elements, in the same method. Most of those were relaxed by a learned potential and then loosely by DFT, which in a few left the potential's cell as it was.", "In our tests the cohesive energies of 22 transition metals missed by 0.4 eV per atom on average, and a compound carries its elements' errors in proportion.", "The states at the Fermi level are averaged over about 0.1 eV.", "The formation energy is relative to hcp Ru, fcc Ir and α-Ga.", "Our list of phases has no other structure of this formula, so none was compared.", "The relaxed crystal is itself among the listed phases, one from the Materials Project."], "values": {"formation_energy_eV_per_atom": -0.461, "energy_above_hull_meV_per_atom": 0, "cohesive_energy_eV_per_atom": 5.24, "band_gap_eV": 0.0, "states_at_fermi_level_per_eV_per_atom": 0.24, "unenhanced_sommerfeld_coefficient_mJ_per_K2_per_mol_of_atoms": 0.57, "density_g_per_cm3": 13.22, "volume_Å3_per_atom": 13.59, "magnetic_order": "none", "formation_energy_with_spin_orbit_eV_per_atom": -0.447, "band_gap_with_spin_orbit_eV": 0.0, "states_at_fermi_level_with_spin_orbit_per_eV_per_atom": 0.26, "dimensions_of_bonding": 3, "is_polar": false, "nearest_neighbours_Å": {"Ir–Ga": 2.6, "Ru–Ga": 2.6}, "neighbours": {"Ru": "8 Ga at 2.60 Å and 6 Ir at 3.01 Å", "Ir": "8 Ga at 2.60 Å and 6 Ru at 3.01 Å", "Ga": "4 Ir at 2.60 Å, 4 Ru at 2.60 Å and 6 Ga at 3.01 Å"}, "lowest_mixture_of_other_formulas": [{"formula": "RuIr2Ga3", "space_group": "Cmmm", "share_of_atoms": 0.75, "formation_energy_eV_per_atom": -0.464, "structure_is_from": "Alexandria"}, {"formula": "RuGa2", "space_group": "Fddd", "share_of_atoms": 0.188, "formation_energy_eV_per_atom": -0.439, "structure_is_from": "the Materials Project"}, {"formula": "Ru", "share_of_atoms": 0.062}], "energy_above_that_mixture_meV_per_atom": -30}, "structure": {"cell": {"a": 6.013}, "sites": [["Ru", "4a", 0, 0, 0], ["Ir", "4b", 0.5, 0.5, 0.5], ["Ga", "8c", 0.25, 0.25, 0.25]], "relaxed_in": "r²SCAN", "before_relaxation": {"source": "a calculated one from the Open Quantum Materials Database", "space_group": "Fm-3m", "cell": {"a": 6.072}, "sites": [["Ru", "4a", 0, 0, 0], ["Ir", "4b", 0.5, 0.5, 0.5], ["Ga", "8c", 0.25, 0.25, 0.25]]}}, "notes_on_the_results": {"notes": ["No lower state came from starting with parallel spins."]}, "run_times": {"relaxation_and_ground_state": ["The learned potential PET-MAD, first guess at the structure, which DFT may not use (4 atoms): 11 s on 4 vCPUs (AMD EPYC).", "Our DFT code, r²SCAN single point, 4 runs (4 atoms): from 5 s (8×8×8 k-mesh, spin-polarised, light settings) to 8 s (6×6×6 k-mesh, spin-polarised) on 4 vCPUs (AMD EPYC), summing to 23 s.", "Our DFT code, r²SCAN relaxation, 2 runs (4 atoms): 7 s (9×9×9 k-mesh, 4 steps) and 13 s (16×16×16 k-mesh, 3 steps) on 4 vCPUs (AMD EPYC).", "Our DFT code, r²SCAN single point with band energies (4 atoms, 9×9×9 k-mesh, bands at 145 k-points): 8 s on 4 vCPUs (AMD EPYC).", "Our DFT code, r²SCAN single point with density of states (4 atoms, 14×14×14 k-mesh): 9 s on 4 vCPUs (AMD EPYC).", "Our DFT code, r²SCAN+SOC single point with density of states (4 atoms, 14×14×14 k-mesh): 8 s on 16 vCPUs (AMD EPYC).", "Together these used 6.9 vCPU-minutes."]}}